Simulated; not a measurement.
{"material": "amorphous Sb₃₉Ge₂₂Se₃₉", "nominal_atomic_percent": {"Ge": 22.0, "Sb": 39.0, "Se": 39.0}, "how_its_cells_were_made": "A learned potential (a NEP) cooled 6 melts of about 100 atoms (starting temperature 1200 K) at 0.7 K/ps, under 0.3 GPa, and another, PET-MAD, annealed them. VASP, in r²SCAN+rVV10 without spin, then relaxed each glass's atoms and volume at 0 K. The melts were cooled under a load, which was chosen to bring six trial glasses near their measured densities. So fast a quench leaves more disorder than a real glass has, and the composition may really crystallise or unmix.", "cell": "Number 6 of 6. One cell's values scatter about the glass's.", "atoms_in_the_cell": {"Ge": 22, "Sb": 40, "Se": 40}, "structure": {"method": "A learned potential's quench, last relaxed in r²SCAN+rVV10 by our DFT code.", "cubic_cell_side_angstrom": 14.534, "positions_angstrom": {"Ge": [[11.25, 10.82, 4.69], [4.35, 7.18, 2.82], [7.34, 13.19, 10.04], [7.74, 11.7, 4.08], [9.77, 10.91, 11.66], [7.76, 1.05, 1.92], [8.22, 7.41, 11.61], [7.75, 10.91, 13.15], [13.44, 11.92, 11.46], [0.72, 7.6, 2.77], [10.66, 5.34, 12.99], [10.75, 0.01, 10.41], [7.23, 8.14, 4.34], [7.36, 0.7, 4.37], [9.24, 7.0, 5.16], [8.66, 0.14, 12.92], [11.24, 12.8, 12.28], [9.07, 10.03, 7.09], [10.05, 3.63, 5.01], [8.98, 11.49, 9.35], [12.58, 11.92, 7.59], [8.93, 6.2, 7.47]], "Sb": [[11.86, 8.29, 1.99], [11.4, 2.83, 7.53], [0.24, 13.66, 0.31], [1.47, 3.21, 8.62], [1.85, 6.49, 5.85], [6.01, 10.43, 0.79], [11.73, 1.64, 13.56], [1.04, 8.25, 9.45], [1.51, 5.1, 12.7], [2.71, 8.91, 7.15], [1.15, 0.06, 6.39], [3.69, 0.23, 9.05], [0.26, 5.79, 8.13], [3.4, 4.36, 10.34], [4.62, 5.62, 7.98], [1.96, 14.05, 2.64], [5.33, 1.62, 7.16], [8.17, 3.49, 0.87], [12.25, 7.52, 12.71], [3.59, 7.9, 10.67], [3.78, 10.77, 11.18], [11.27, 5.5, 8.65], [1.5, 10.16, 2.94], [3.54, 1.56, 13.32], [7.76, 8.29, 1.68], [7.2, 4.39, 8.4], [0.91, 13.56, 10.71], [5.06, 2.04, 10.91], [14.47, 1.98, 14.49], [0.85, 10.56, 5.76], [14.01, 14.03, 4.12], [11.05, 3.86, 0.7], [11.47, 13.63, 0.39], [13.24, 2.27, 3.7], [10.03, 3.9, 10.75], [3.34, 3.53, 6.43], [4.58, 2.91, 2.12], [2.16, 10.35, 13.56], [12.36, 2.21, 10.28], [10.52, 8.52, 10.63]], "Se": [[14.16, 10.27, 13.06], [4.07, 9.5, 3.2], [8.8, 13.68, 0.82], [5.06, 0.32, 4.89], [13.95, 7.23, 0.83], [5.74, 6.74, 0.98], [1.15, 2.09, 12.18], [2.4, 5.96, 2.32], [5.46, 0.68, 1.14], [10.86, 9.17, 14.31], [6.6, 13.05, 12.36], [6.78, 10.17, 5.68], [2.6, 12.49, 5.96], [6.53, 9.11, 12.03], [7.68, 2.91, 5.22], [2.13, 2.12, 2.68], [9.48, 10.67, 2.89], [7.92, 8.21, 8.29], [13.96, 5.41, 11.3], [8.54, 6.23, 13.7], [7.72, 2.4, 13.12], [10.76, 1.61, 3.78], [2.24, 13.06, 13.22], [13.95, 13.95, 8.27], [8.65, 13.47, 5.39], [5.46, 12.86, 8.69], [11.06, 8.46, 5.74], [14.09, 7.08, 4.75], [6.06, 12.34, 2.56], [9.78, 5.56, 3.36], [1.85, 11.39, 9.59], [2.78, 7.43, 13.08], [12.85, 10.52, 9.59], [13.61, 3.1, 6.17], [12.95, 10.52, 2.83], [10.51, 13.21, 8.38], [5.59, 6.46, 4.77], [4.2, 3.9, 14.25], [6.96, 5.51, 10.79], [8.42, 0.84, 10.06]]}}, "density": {"method": "The volume that VASP's r²SCAN+rVV10 gave after the learned potential's quench.", "known_error": "It was about 4% under the measured density in 32 chalcogenide glasses and films.", "g_per_cm3": 5.21}, "thermal_conductivity": {"method": "Calculated by the harmonic theory of Allen and Feldman, in r²SCAN+rVV10 without spin, by our plane-wave PAW DFT code. That relaxed the cell's atoms again at its volume, to 0.003 eV/Å, and found its force constants by perturbation theory, at 300 eV and Γ. They were interpolated to 4×4×4 wavevectors, with the long-ranged forces of the Born charges. A mode's diffusivity sums its couplings to the others by the heat flux, and we gave that sum's delta function a Gaussian's standard deviation of 0.35 meV, which is four spacings of the lower half of the modes. The modes have Bose–Einstein statistics, and the structure is frozen at every temperature. Anharmonicity, the long free paths of sound waves, any electrons' heat and a film's interfaces are left out.", "known_error": "It usually reads low, and it failed its check on changes. For about 35 chalcogenide glasses and films at room temperature, it gave a median of about 0.75 of the measured value, and 0.6 to 1.15 for eight in ten. Most bulk selenides read about 0.7, as did Ge₂Sb₂Te₅, the best-measured film, while one laboratory's films and two Te-rich glasses mostly read high. It followed the changes among bulk Ge–Ga–Se glasses, but among like tellurides it did worse than assuming none. Other temperatures are unchecked, and many such glasses soften or crystallise below 600 K.", "at_300_k_w_per_m_k": 0.147, "along_x_y_and_z_at_300_k_w_per_m_k": [0.153, 0.148, 0.141], "by_temperature_w_per_m_k": {"100 K": 0.135, "150 K": 0.142, "200 K": 0.145, "250 K": 0.146, "300 K": 0.147, "400 K": 0.148, "500 K": 0.148, "600 K": 0.149}}, "dielectric_response": {"method": "Perturbation theory in r²SCAN+rVV10 by our DFT code, on one shifted k-point, with the ions' part from the harmonic modes at Γ. One soft mode can dominate that part in a cell.", "known_error": "These weren't checked against measurements, and defect levels in a quenched cell's gap can inflate them. In 99 chalcogenide cells the electronic constant was a median 6% above that of a method in VASP, and the static one 9%. In this cell, the program warned that the k-points may be too few for this response.", "electronic_dielectric_constant": 15.1, "static_dielectric_constant": 25.6, "mean_born_charges_e": {"Ge": 1.8, "Sb": 1.12, "Se": -2.11}}, "run_times": ["r²SCAN+rVV10 relaxation, perturbation theory with a field and Allen–Feldman sums in our DFT code (102 atoms): 1,162 s on 16 vCPUs (AMD EPYC)."]}